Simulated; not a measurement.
{"formula": "CaLaNi2Ge4", "space_group": "Amm2", "property": "plasma frequency and Fermi velocity", "method": {"name": "r²SCAN", "program": "The DFT code and BoltzTraP2 26.3.1", "known_error": "In our tests on 28 metals, its plasma frequencies missed the measured ones by 13% in the median and were mostly too high, most of all in the magnets Fe and FeSn, at 1.7 and 2.6 times the measured."}, "notes": ["BoltzTraP2 interpolated the bands from 600 irreducible k-points. The sums over the Fermi surface are at 300 K, without spin–orbit coupling. The plasma frequency is Drude's, unscreened. All electrons are taken to have one mean free path λ, which isn't calculated. Correlations that make electrons heavier are left out."], "values": {"plasma_frequency_eV": 4.43, "rms_fermi_velocity_1e5_m_per_s": 5.96, "resistivity_times_mean_free_path_1e-16_ohm_m2": 15.3, "lowest_plasma_frequency_eV": 3.21, "highest_plasma_frequency_eV": 5.13, "resistivity_times_mean_free_path_along_best_axis_1e-16_ohm_m2": 11.2, "resistivity_times_mean_free_path_along_worst_axis_1e-16_ohm_m2": 29.6}, "structure": {"cell": {"a": 4.161, "b": 4.27, "c": 16.942}, "sites": [["Ca", "2a", 0, 0, 0], ["La", "2b", 0.5, 0, 0.2173], ["Ni", "2a", 0, 0, 0.7879], ["Ni", "2b", 0.5, 0, 0.4258], ["Ge", "2a", 0, 0, 0.3598], ["Ge", "2a", 0, 0, 0.6489], ["Ge", "2b", 0.5, 0, 0.5628], ["Ge", "2b", 0.5, 0, 0.8592]], "relaxed_in": "r²SCAN", "starting_structure": "a calculated one from the Open Quantum Materials Database"}, "ground_state": {"method": "r²SCAN", "program": "dft", "energy_above_hull_meV_per_atom": 5, "magnetic_order": "none"}, "notes_on_the_results": {"notes": ["The plasma frequency is 5.13 eV along a, 4.72 along b and 3.21 along c, with a root mean square of 4.43. On their own k-mesh, these sums have 0.40 states per eV and atom at the Fermi level.", "The resistivity times λ is 11.2 × 10⁻¹⁶ Ω m² along a, 13.7 along b and 29.6 along c, with a harmonic mean of 15.3."]}, "run_times": {"this_property": ["r²SCAN single point with band energies (8 atoms, 270 k-points, bands at 102 k-points): 45 s on 4 vCPUs (AMD EPYC).", "r²SCAN single point with band energies, 4 runs (8 atoms, 270 k-points): from 19 s (bands at 240 k-points) to 28 s (bands at 320 k-points) on 16 vCPUs, summing to 94 s.", "BoltzTraP2, band interpolation and Boltzmann transport, 3 runs (8 atoms, 5 bands): from 3 s (102 irreducible k-points) to 5 s (600 irreducible k-points) on 4 vCPUs (AMD EPYC), summing to 12 s.", "Together these used 29 vCPU-minutes."]}}